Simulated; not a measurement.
{"formula": "ZrAl2", "space_group": "P6_3/mmc", "property": "relaxed structure and ground state", "method": {"name": "vdW-DF2", "program": "VASP 6.6.1", "in_general": "The crystal is relaxed with density functional theory in VASP, a plane-wave PAW code, using vdW-DF2, a nonlocal van der Waals functional, with spin. DFT starts from a learned potential's guess (PET-MAD or PET-OMat) where that lies near the starting structure, and from the starting structure too where the guess goes far. A few collinear magnetic orders are tried wherever a moment survives, and the relaxation keeps the starting symmetry unless such an order lowers it. All this is at 0 K, for perfectly ordered crystals, without zero-point energy, spin–orbit coupling or a Hubbard U. VASP gives the energies, forces and stresses, and our own optimiser moves the atoms and the cell, with the stress corrected for the finite cutoff."}, "structure": {"cell": {"a": 5.339, "c": 8.863}, "sites": [["Zr", "4f", "1/3", "2/3", 0.065], ["Al", "2a", 0, 0, 0], ["Al", "6h", 0.8292, 0.6584, 0.25]], "relaxed_in": "vdW-DF2", "starting_structure": "a calculated one from the Materials Project", "before_relaxation": {"space_group": "P6_3/mmc", "cell": {"a": 5.276, "c": 8.739}, "sites": [["Zr", "4f", "1/3", "2/3", 0.0651], ["Al", "2a", 0, 0, 0], ["Al", "6h", 0.8293, 0.6586, 0.25]]}}, "values": {"volume_Å3_per_atom": 18.23, "density_g_per_cm3": 4.41, "formation_energy_eV_per_atom": -0.524, "band_gap_eV": 0.0, "magnetic_order": "none"}, "notes_on_the_results": {"notes": ["Relaxed ZrAl₂: space group P6_3/mmc, 12 atoms in the primitive cell, 18.23 Å³ per atom, 4.41 g/cm³", "Neighbours: Zr has 12 Al (6 at 3.13, 3 at 3.14 and 3 at 3.17 Å) and 4 Zr (1 at 3.28 and 3 at 3.29 Å). Al1 has 6 Al at 2.72 Å and 6 Zr at 3.14 Å [icosahedron]. Al2 has 6 Al (2 at 2.60, 2 at 2.72 and 2 at 2.74 Å) and 6 Zr (4 at 3.13 and 2 at 3.17 Å) [icosahedron].", "Formation energy: −0.524 eV per atom, from hcp Zr (space group P6_3/mmc) and fcc Al (space group Fm-3m).", "Magnetism: no moments. No lower state came from starting with parallel spins.", "Band gap (vdW-DF2): none, so it is a metal. The density of states at the Fermi level, averaged over about 0.1 eV, is 0.34 per eV per atom."]}, "run_times": {"this_calculation": ["VASP, vdW-DF2 single point, 4 runs (12 atoms): from 44 s (32 k-points, spin-polarised, light settings) to 76 s (320 k-points) on 16 vCPUs, summing to 3.7 min.", "The learned potential PET-OMat, finite-difference Hessian to precondition DFT's relaxation, 2 runs (12 atoms): 9 to 11 s each on 4 vCPUs (AMD EPYC).", "VASP, vdW-DF2 relaxation, 2 runs (12 atoms): 2.7 min (144 k-points, 4 steps) and 3.7 min (320 k-points, 3 steps) on 16 vCPUs (AMD EPYC).", "VASP, vdW-DF2 single point with band energies (12 atoms, 320 k-points, bands at 64 k-points): 2.4 min on 16 vCPUs (AMD EPYC).", "Together these used 3.3 vCPU-hours."]}}